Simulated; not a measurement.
{"formula": "WAs2", "space_group": "C2/m", "property": "orbital make-up of the electronic states", "method": {"name": "r²SCAN, with Löwdin's projections of the states", "program": "our DFT code", "known_error": "In our tests on 61 crystals, our DFT code and VASP agreed within 0.05 eV on a centre and 1 point on a share nine times in ten, but another choice of orbitals often changes a share by 10 to 60% of itself, and typically moves a centre by 0.1 eV, or by 0.3 for an early metal's d and 0.7 for a metal's p."}, "notes": ["Our DFT code projects the states on free atoms' orbitals, made orthogonal by Löwdin's method, and our own script averages over energy, so counts and shares are approximate.", "A shell's centre is the mean energy of the middle 80% of its filled states, over all its element's atoms, and its marks are the means around their 10% and 90% points. Its count includes its share of the bonds, so a formally empty shell has one too.", "Energies are from the Fermi level, and states are counted down to −17 eV. A shell may have gaps between its marks, so its centre is a mean and needn't be a level. Weight in a distant band can pull a mark far out, and the centre too.", "Densities of states are of both spins, and are converged to about 5%, except beside narrow peaks and in dips. Those at the Fermi level are averaged over about 0.1 eV, so beside a steep edge they take in its tail.", "The rest of the states lies in shells that aren't named, such as most elements' outer s, or in no orbital, as between the atoms. Most metals' empty p shells aren't projected on, so their neighbours' counts and shares take in part of that weight.", "These states are calculated without spin–orbit coupling, which would split W 5d."], "caution": "The crystal's structure or ground state is in some doubt; see the notes after the results.", "structure": {"cell": {"a": 9.072, "b": 3.35, "c": 7.711, "beta": 119.38}, "sites": [["W", "4i", 0.1527, 0, 0.2014], ["As", "4i", 0.1454, 0, 0.5321], ["As", "4i", 0.4036, 0, 0.1072]], "relaxed_in": "r²SCAN", "starting_structure": "a calculated one from the Materials Project"}, "values": {"filled_shells": {"W 5d": {"electrons_per_atom": 5.2, "centre_eV": -3.38, "lower_mark_eV": -8.2, "upper_mark_eV": -0.7}, "As 4s": {"electrons_per_atom": 1.6, "centre_eV": -11.96, "lower_mark_eV": -14.4, "upper_mark_eV": -6.3}, "As 4p": {"electrons_per_atom": 3.4, "centre_eV": -4.59, "lower_mark_eV": -8.8, "upper_mark_eV": -2.1}}, "states_at_the_fermi_level_per_eV_per_atom": 0.35, "mean_states_per_eV_per_atom_in_ranges_from_the_fermi_level": {"−1.5 to 0 eV": 0.26, "−0.3 to 0 eV": 0.38, "0 to 0.3 eV": 0.36, "0 to 1.5 eV": 0.5}, "shares_at_the_fermi_level_percent": {"W 5d": 62, "As 4p": 27, "As 4s": 6, "the rest": 5}, "states_at_the_fermi_level_per_eV_per_atom_of_its_element": {"W 5d": 0.65, "As 4s": 0.031, "As 4p": 0.14}}, "ground_state": {"method": "r²SCAN", "program": "our DFT code", "energy_above_hull_meV_per_atom": 17, "magnetic_order": "none"}, "notes_on_the_results": {"notes": ["Within 1.5 eV of the Fermi level the density of states, per eV and atom and averaged over about 0.1 eV, is highest (0.81) at +1.45 eV. Within 1.5 eV of the Fermi level it is lowest (0.070) at −1.10 eV.", "The remaining notes are on the crystal's structure and ground state.", "Learned potentials relaxed some other structures of this formula and put them higher, and DFT didn't calculate them, so one may still be lower."]}, "run_times": {"this_property": ["Our DFT code, r²SCAN single point with density of states (6 atoms, 12×12×12 k-mesh, 22×22×22 k-mesh for the density of states): 2.1 min on 16 vCPUs (Intel Xeon)."]}}